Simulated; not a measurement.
{"material": "Nb₂Se₃ on 6H-SiC(0001)", "family": "contacts to silicon carbide", "design": {"semiconductor": "6H-SiC", "face": "(0001)", "contact": "Nb2Se3"}, "name": "Nb₂Se₃ on 6H-SiC(0001)", "semiconductor": "6H-SiC", "semiconductor_face": "(0001)", "contact": "Nb2Se3", "contact_structure": "relaxed from COD 2107255", "contact_space_group": "P2_1/m", "spin": "none, so any magnetic order is left out", "terminating_element": null, "segregated_element": null, "method": "Periodic cells of alternating semiconductor and contact, each with two interfaces and its own orientation of the contact, which takes the strain. The learned potential PET-MAD chose each cell's endings and arrangement. Our DFT code then relaxed all but the semiconductor's middle in r²SCAN (PAW, 480 eV). A barrier joins r²SCAN's Fermi level to the bulk's HSE06 band edges through the electrostatic potential in that middle, with spin–orbit coupling in the valence edge. It is the named face's, and the interface energy is the mean of that face's and the opposite one's. The interface energy is against the bulk semiconductor and the strained contact, whose strain energy is the learned potential's, at the chemical potentials given, which are in the middle of any range that is left free, and against the pure element for any added atoms. That with no reservoir has each cell at the potentials that favour it least, of those that the two crystals allow. A relaxation has settled once its forces are under 0.12 eV/Å and the next step promises under 0.03 eV, or once they are under 0.35 eV/Å and two steps have gained under 0.03 eV.", "check_against_measurements": {"summary": "This method failed its comparison with measurements on such contacts. Against 8 published barriers of cleanly laid or reacted contacts on bare 6H-SiC, it was 0.39 eV off (root mean square), and 0.18 eV too high on average. Seven more, on oxygen-covered 3C-SiC, were 0.71 eV too low. Over all 15, the difference between two contacts was 0.51 eV off, which is worse than the 0.41 eV of predicting none, and had the right sign in only 12 of 23 pairs that differ by 0.2 eV or more. Most compounds, and interface energies, are unchecked. The calculated gaps are 0.11 to 0.14 eV under the measured ones in Hara's thesis (Kyoto University). So these values are this method's, and aren't known to be a real contact's.", "properties": {}}, "notes": ["with one cell, the barrier is that of the arrangement found, and another search could give a different one", "on this polar face the barrier is rough, as the potential's slope in the semiconductor's middle is followed in a straight line to the face", "every interface is clean and at 0 K; the search lets the outer 3 to 4 Å of each crystal mix, which for a reactive metal can take up most or all of the contact, as that may be only 11 Å thick", "the search is short and can miss the lowest arrangement, and the barriers have no image lowering or band bending", "the k-mesh is shifted to leave out the zone's centre, so states at a band's very edge aren't sampled; a negative barrier means that the Fermi level lies in the band, and its size is rough", "VASP supplied the band edges' small steps from the k-mesh to the true extrema, and the spin–orbit shift", "the search could add or remove outer atoms, so the element that meets the contact needn't be the one that usually ends this face"], "electron_barrier_eV": 0.33, "hole_barrier_eV": 2.58, "hse06_band_gap_eV": 2.91, "interface_energy_J_per_m2": 2.03, "interface_energy_with_no_reservoir_J_per_m2": 2.48, "values_are": "means over the cells", "cells_without_a_result": 0, "barrier_standard_error_eV": 0.27, "barrier_standard_error_is": "from the 0.27 eV by which such a contact's cells usually scatter", "chemical_potentials_against_the_elements_eV": {"Si": -0.36, "C": -0.36, "Nb": -1.25, "Se": -0.83}, "cells": [{"contact_face": "(001)", "contact_strains_percent": [2.4, -6.8], "area_angstrom2": 65.6, "formula": "C64Nb20Se29Si72", "electron_barrier_eV": 0.33, "hole_barrier_eV": 2.58, "interface_energy_J_per_m2": 2.03, "rough_electron_barrier_at_the_opposite_face_eV": 1.48, "k_mesh": [4, 4, 1], "largest_force_eV_per_angstrom": 0.11, "relaxation_settled": true, "thickest_mixed_layer_angstrom": 0.0, "contact_atoms": 49, "contact_atoms_over_3.6_angstrom_from_the_semiconductors": 36, "structure_from_the_learned_potential": {"lattice_angstrom": [[6.153, 0.0, 0.0], [0.0, 10.658, 0.0], [1.779, -4.226, 38.183]], "species": ["Se", "Se", "Se", "Se", "Se", "Se", "Nb", "Nb", "Nb", "Nb", "Nb", "Nb", "Si", "Si", "Si", "Si", "Si", "Si", "Si", "Si", "C", "C", "C", "C", "C", "C", "C", "C", "Si", "Si", "Si", "Si", "Si", "Si", "Si", "Si", "C", "C", "C", "C", "C", "C", "C", "C", "Si", "Si", "Si", "Si", "Si", "Si", "Si", "Si", "C", "C", "C", "C", "C", "C", "C", "C", "Si", "Si", "Si", "Si", "Si", "Si", "Si", "Si", "C", "C", "C", "C", "C", "C", "C", "C", "Si", "Si", "Si", "Si", "Si", "Si", "Si", "Si", "C", "C", "C", "C", "C", "C", "C", "C", "Si", "Si", "Si", "Si", "Si", "Si", "Si", "Si", "C", "C", "C", "C", "C", "C", "C", "C", "Si", "Si", "Si", "Si", "Si", "Si", "Si", "Si", "C", "C", "C", "C", "C", "C", "C", "C", "Si", "Si", "Si", "Si", "Si", "Si", "Si", "Si", "C", "C", "C", "C", "C", "C", "C", "C", "Si", "Si", "Si", "Si", "Si", "Si", "Si", "Si", "Se", "Se", "Se", "Se", "Se", "Nb", "Nb", "Se", "Se", "Se", "Se", "Se", "Se", "Nb", "Nb", "Nb", "Nb", "Nb", "Nb", "Se", "Se", "Se", "Se", "Se", "Se", "Nb", "Nb", "Nb", "Se", "Se", "Se", "Se", "Se", "Se", "Nb", "Nb", "Nb"], "cartesian_positions_angstrom": [[4.672, 4.421, -13.33], [1.46, 9.818, -13.265], [4.649, 8.027, -13.24], [1.493, 2.626, -13.182], [4.603, 0.893, -12.877], [1.622, 6.219, -12.75], [3.385, 3.069, -11.471], [3.31, 9.426, -11.473], [4.033, 6.18, -11.477], [0.287, 4.101, -11.481], [0.363, 8.371, -11.478], [0.954, 0.856, -11.424], [5.108, 10.07, -9.796], [2.575, 7.366, -9.791], [3.075, 1.208, -9.787], [5.632, 2.078, -9.784], [0.02, 6.527, -9.787], [2.035, 4.747, -9.782], [4.62, 4.441, -9.628], [1.528, 9.759, -9.613], [4.713, 9.795, -7.906], [3.008, 7.179, -7.901], [6.127, 7.006, -7.9], [3.046, 1.677, -7.898], [6.076, 1.854, -7.899], [1.64, 4.462, -7.899], [4.614, 4.443, -7.774], [1.536, 9.766, -7.766], [4.616, 7.993, -7.339], [1.536, 2.663, -7.335], [0.016, 0.063, -7.214], [3.119, 10.61, -7.212], [0.044, 5.281, -7.212], [3.096, 5.391, -7.211], [4.548, 2.652, -7.21], [1.478, 7.975, -7.21], [0.004, 0.023, -5.334], [3.092, -0.018, -5.333], [1.537, 2.665, -5.395], [0.015, 5.312, -5.334], [4.59, 2.659, -5.332], [3.083, 5.351, -5.332], [1.515, 7.987, -5.332], [4.615, 7.993, -5.398], [4.628, 9.762, -4.721], [1.537, 9.77, -4.716], [6.151, 1.792, -4.721], [4.614, 4.441, -4.715], [3.063, 1.767, -4.721], [1.551, 4.435, -4.721], [6.141, 7.097, -4.721], [3.076, 7.12, -4.72], [4.615, 9.77, -2.831], [1.538, 9.77, -2.831], [6.153, 1.776, -2.831], [4.615, 4.441, -2.831], [3.077, 1.776, -2.831], [1.538, 4.441, -2.831], [6.153, 7.105, -2.831], [3.077, 7.105, -2.831], [3.077, 8.882, -2.204], [6.153, 8.882, -2.204], [4.615, 0.888, -2.204], [3.077, 3.553, -2.204], [1.538, 0.888, -2.204], [6.153, 3.553, -2.204], [4.615, 6.217, -2.204], [1.538, 6.217, -2.204], [3.077, 8.882, -0.317], [6.153, 8.882, -0.317], [4.615, 0.888, -0.317], [3.077, 3.553, -0.317], [1.538, 0.888, -0.317], [6.153, 3.553, -0.317], [4.615, 6.217, -0.317], [1.538, 6.217, -0.317], [0.0, 0.0, 0.314], [3.077, 0.0, 0.314], [1.538, 2.664, 0.314], [0.0, 5.329, 0.314], [4.615, 2.664, 0.314], [3.077, 5.329, 0.314], [1.538, 7.993, 0.314], [4.615, 7.993, 0.314], [0.0, 0.0, 2.206], [3.077, 0.0, 2.206], [1.538, 2.664, 2.206], [0.0, 5.329, 2.206], [4.615, 2.664, 2.206], [3.077, 5.329, 2.206], [1.538, 7.993, 2.206], [4.615, 7.993, 2.206], [3.077, 8.882, 2.831], [6.153, 8.882, 2.831], [4.615, 0.888, 2.831], [3.077, 3.553, 2.831], [1.538, 0.888, 2.831], [6.153, 3.553, 2.831], [4.615, 6.217, 2.831], [1.538, 6.217, 2.831], [3.074, 8.879, 4.719], [6.155, 8.875, 4.719], [4.616, 0.886, 4.726], [3.083, 3.557, 4.731], [1.54, 0.896, 4.734], [6.154, 3.559, 4.731], [4.61, 6.215, 4.738], [1.536, 6.22, 4.729], [4.614, 9.758, 5.323], [1.537, 9.77, 5.326], [6.146, 1.786, 5.342], [4.618, 4.438, 5.363], [3.088, 1.784, 5.344], [1.543, 4.446, 5.342], [6.148, 7.102, 5.345], [3.071, 7.108, 5.348], [1.532, 9.778, 7.219], [4.611, 9.746, 7.212], [1.558, 4.446, 7.237], [6.142, 7.099, 7.256], [3.061, 7.112, 7.264], [3.096, 1.784, 7.259], [6.144, 1.789, 7.255], [4.626, 4.437, 7.297], [6.133, 10.655, 7.8], [3.088, 10.65, 7.812], [1.512, 8.011, 7.848], [1.547, 2.672, 7.834], [4.605, 7.984, 7.872], [4.62, 2.666, 7.928], [3.083, 5.338, 7.882], [0.03, 5.322, 7.878], [3.102, 10.642, 9.691], [6.109, 10.65, 9.678], [1.477, 8.045, 9.767], [1.553, 2.666, 9.715], [0.069, 5.303, 9.78], [3.094, 5.353, 9.797], [4.588, 7.971, 9.831], [4.624, 2.66, 10.06], [6.246, 1.713, 10.364], [1.52, 9.865, 10.284], [3.003, 7.138, 10.383], [4.607, 9.758, 10.367], [6.13, 7.058, 10.431], [1.614, 4.405, 10.425], [2.996, 1.714, 10.423], [4.653, 4.534, 10.479], [1.542, 0.762, 12.175], [2.089, 7.392, 12.53], [5.126, 5.614, 12.501], [2.085, 3.912, 12.6], [4.776, 9.982, 12.633], [3.247, 8.778, 14.323], [3.178, 5.831, 14.193], [0.961, 9.102, 15.465], [0.923, 5.586, 15.506], [0.863, 1.998, 15.462], [4.225, 7.28, 16.058], [4.084, 0.135, 15.941], [4.066, 3.814, 15.876], [0.408, 7.346, 17.348], [0.355, 0.2, 17.264], [0.342, 3.784, 17.255], [2.657, 9.114, 17.444], [2.626, 1.999, 17.275], [2.657, 5.499, 17.417], [5.136, 9.113, 18.923], [5.054, 1.992, 18.781], [5.142, 5.531, 18.913], [2.145, 7.302, 19.204], [2.1, 0.278, 19.15], [2.098, 3.704, 19.141], [6.098, 7.317, 20.825], [6.03, 0.497, 20.693], [6.035, 3.498, 20.69], [1.218, 9.198, 21.914], [1.363, 1.999, 22.106], [1.224, 5.445, 21.929], [3.863, 7.329, 21.944], [4.009, 0.102, 22.125], [4.018, 3.893, 22.117], [5.364, 8.795, 23.351], [5.258, 1.994, 23.19], [5.363, 5.854, 23.352]]}, "structure_relaxed_in_r2scan": {"lattice_angstrom": [[6.153, 0.0, 0.0], [0.0, 10.658, 0.0], [1.794, -4.24, 38.23]], "species": ["Se", "Se", "Se", "Se", "Se", "Se", "Nb", "Nb", "Nb", "Nb", "Nb", "Nb", "Si", "Si", "Si", "Si", "Si", "Si", "Si", "Si", "C", "C", "C", "C", "C", "C", "C", "C", "Si", "Si", "Si", "Si", "Si", "Si", "Si", "Si", "C", "C", "C", "C", "C", "C", "C", "C", "Si", "Si", "Si", "Si", "Si", "Si", "Si", "Si", "C", "C", "C", "C", "C", "C", "C", "C", "Si", "Si", "Si", "Si", "Si", "Si", "Si", "Si", "C", "C", "C", "C", "C", "C", "C", "C", "Si", "Si", "Si", "Si", "Si", "Si", "Si", "Si", "C", "C", "C", "C", "C", "C", "C", "C", "Si", "Si", "Si", "Si", "Si", "Si", "Si", "Si", "C", "C", "C", "C", "C", "C", "C", "C", "Si", "Si", "Si", "Si", "Si", "Si", "Si", "Si", "C", "C", "C", "C", "C", "C", "C", "C", "Si", "Si", "Si", "Si", "Si", "Si", "Si", "Si", "C", "C", "C", "C", "C", "C", "C", "C", "Si", "Si", "Si", "Si", "Si", "Si", "Si", "Si", "Se", "Se", "Se", "Se", "Se", "Nb", "Nb", "Se", "Se", "Se", "Se", "Se", "Se", "Nb", "Nb", "Nb", "Nb", "Nb", "Nb", "Se", "Se", "Se", "Se", "Se", "Se", "Nb", "Nb", "Nb", "Se", "Se", "Se", "Se", "Se", "Se", "Nb", "Nb", "Nb"], "cartesian_positions_angstrom": [[4.642, 4.406, -13.311], [1.453, 9.817, -13.272], [4.621, 8.041, -13.224], [1.463, 2.611, -13.191], [4.619, 0.89, -12.873], [1.618, 6.214, -12.819], [3.352, 3.057, -11.476], [3.309, 9.448, -11.456], [4.0, 6.178, -11.479], [0.271, 4.109, -11.47], [0.364, 8.357, -11.481], [0.942, 0.834, -11.416], [5.13, 10.022, -9.815], [2.613, 7.389, -9.79], [3.037, 1.24, -9.785], [5.672, 2.095, -9.793], [-0.002, 6.558, -9.794], [2.002, 4.715, -9.789], [4.637, 4.442, -9.658], [1.533, 9.754, -9.632], [4.718, 9.793, -7.909], [3.01, 7.177, -7.896], [6.131, 7.007, -7.898], [3.051, 1.679, -7.892], [6.081, 1.852, -7.898], [1.635, 4.467, -7.896], [4.61, 4.441, -7.796], [1.54, 9.766, -7.781], [4.621, 7.996, -7.334], [1.539, 2.666, -7.331], [0.017, 0.058, -7.221], [3.122, 10.612, -7.218], [0.037, 5.285, -7.217], [3.095, 5.388, -7.217], [4.556, 2.654, -7.214], [1.483, 7.98, -7.211], [0.009, 0.026, -5.333], [3.094, -0.017, -5.332], [1.538, 2.667, -5.388], [0.015, 5.312, -5.331], [4.59, 2.664, -5.33], [3.086, 5.354, -5.331], [1.515, 7.99, -5.328], [4.617, 7.997, -5.388], [4.63, 9.765, -4.725], [1.539, 9.771, -4.72], [6.152, 1.792, -4.724], [4.615, 4.442, -4.718], [3.065, 1.769, -4.725], [1.551, 4.436, -4.724], [6.142, 7.098, -4.724], [3.077, 7.121, -4.724], [4.615, 9.77, -2.831], [1.538, 9.77, -2.831], [6.153, 1.776, -2.831], [4.615, 4.441, -2.831], [3.077, 1.776, -2.831], [1.538, 4.441, -2.831], [6.153, 7.105, -2.831], [3.077, 7.105, -2.831], [3.077, 8.882, -2.204], [6.153, 8.882, -2.204], [4.615, 0.888, -2.204], [3.077, 3.553, -2.204], [1.538, 0.888, -2.204], [6.153, 3.553, -2.204], [4.615, 6.217, -2.204], [1.538, 6.217, -2.204], [3.077, 8.882, -0.317], [6.153, 8.882, -0.317], [4.615, 0.888, -0.317], [3.077, 3.553, -0.317], [1.538, 0.888, -0.317], [6.153, 3.553, -0.317], [4.615, 6.217, -0.317], [1.538, 6.217, -0.317], [0.0, 0.0, 0.314], [3.077, 0.0, 0.314], [1.538, 2.664, 0.314], [0.0, 5.329, 0.314], [4.615, 2.664, 0.314], [3.077, 5.329, 0.314], [1.538, 7.993, 0.314], [4.615, 7.993, 0.314], [0.0, 0.0, 2.206], [3.077, 0.0, 2.206], [1.538, 2.664, 2.206], [0.0, 5.329, 2.206], [4.615, 2.664, 2.206], [3.077, 5.329, 2.206], [1.538, 7.993, 2.206], [4.615, 7.993, 2.206], [3.077, 8.882, 2.831], [6.153, 8.882, 2.831], [4.615, 0.888, 2.831], [3.077, 3.553, 2.831], [1.538, 0.888, 2.831], [6.153, 3.553, 2.831], [4.615, 6.217, 2.831], [1.538, 6.217, 2.831], [3.074, 8.879, 4.716], [6.153, 8.878, 4.717], [4.617, 0.887, 4.722], [3.081, 3.554, 4.726], [1.538, 0.895, 4.732], [6.154, 3.557, 4.728], [4.611, 6.212, 4.735], [1.535, 6.222, 4.725], [4.613, 9.761, 5.329], [1.537, 9.77, 5.332], [6.146, 1.786, 5.348], [4.616, 4.435, 5.365], [3.087, 1.783, 5.349], [1.544, 4.448, 5.342], [6.147, 7.104, 5.35], [3.072, 7.108, 5.352], [1.532, 9.775, 7.216], [4.61, 9.753, 7.206], [1.552, 4.447, 7.225], [6.141, 7.1, 7.247], [3.058, 7.113, 7.254], [3.093, 1.785, 7.255], [6.143, 1.789, 7.249], [4.622, 4.435, 7.286], [6.134, 10.655, 7.815], [3.086, 10.651, 7.826], [1.506, 8.011, 7.866], [1.542, 2.676, 7.843], [4.604, 7.988, 7.876], [4.62, 2.666, 7.938], [3.078, 5.339, 7.888], [0.026, 5.324, 7.884], [3.095, 10.646, 9.694], [6.108, 10.653, 9.681], [1.464, 8.042, 9.774], [1.546, 2.672, 9.707], [0.056, 5.305, 9.771], [3.086, 5.357, 9.781], [4.584, 7.984, 9.814], [4.622, 2.659, 10.042], [6.244, 1.716, 10.378], [1.516, 9.862, 10.311], [3.003, 7.138, 10.389], [4.602, 9.765, 10.383], [6.104, 7.052, 10.458], [1.603, 4.409, 10.428], [2.988, 1.722, 10.43], [4.636, 4.532, 10.489], [1.546, 0.801, 12.182], [2.056, 7.415, 12.519], [5.101, 5.682, 12.47], [2.078, 3.938, 12.598], [4.757, 10.01, 12.636], [3.235, 8.738, 14.339], [3.16, 5.902, 14.209], [0.982, 9.062, 15.528], [0.945, 5.603, 15.554], [0.831, 1.991, 15.454], [4.202, 7.29, 16.142], [4.077, 0.122, 15.956], [4.053, 3.822, 15.894], [0.422, 7.33, 17.415], [0.359, 0.222, 17.272], [0.342, 3.754, 17.256], [2.697, 9.084, 17.491], [2.64, 1.985, 17.28], [2.693, 5.504, 17.461], [5.159, 9.125, 18.93], [5.056, 1.988, 18.76], [5.157, 5.503, 18.917], [2.186, 7.286, 19.27], [2.11, 0.278, 19.168], [2.106, 3.685, 19.156], [6.147, 7.296, 20.837], [6.041, 0.534, 20.688], [6.049, 3.45, 20.679], [1.208, 9.188, 21.955], [1.316, 1.994, 22.188], [1.226, 5.429, 21.982], [3.923, 7.336, 21.963], [4.013, 0.08, 22.124], [4.043, 3.894, 22.134], [5.388, 8.78, 23.442], [5.215, 1.969, 23.252], [5.384, 5.88, 23.436]]}}], "notes_on_the_results": {"notes": ["the search could add or remove atoms at the chemical potentials given, as if from a reservoir, and the interface energy includes what that gained; had the two crystals been their only source, with pure elements left over, the same cells would give 2.48 J/m², or less if those elements reacted in turn"]}, "run_times": ["structure search with the learned potential PET-MAD (185 atoms): 1,325 s on 16 vCPUs (AMD EPYC).", "r²SCAN relaxation in our DFT code (185 atoms): 250 s on 16 vCPUs (Intel Xeon).", "r²SCAN single point in our DFT code (185 atoms): 1,408 s on 16 vCPUs (Intel Xeon)."]}